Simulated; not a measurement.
{"formula": "TaVCo2Ge2", "space_group": "Pm", "property": "refractive index and optical absorption", "method": {"name": "r²SCAN by independent particles, moved to HSE06's gap, without excitons, local fields, phonons or spin–orbit coupling", "program": "dft", "known_error": "In our tests on 54 crystals with direct gaps over 1.2 eV, it missed the refractive index measured below the gap by 3% on average, while Abbe numbers were about a quarter too high, and absorption near the edge was often only half the measured."}, "notes": ["The onsets share the error of HSE06's gap. In our tests on eight compounds of Cr, Fe, Co or Ni without moments, HSE06's gap was always wider than the measured one, by 0.5 to 2.3 eV, about as much as it lay above plain r²SCAN's.", "Coordinates of k are in the reciprocal axes of the conventional cell.", "The remaining notes are on the crystal's structure and ground state.", "r²SCAN puts the magnetic metals Cr, Fe and Co too low in energy beside many of their compounds, so one that has been made can seem unstable, most of all where that element is among its competing phases.", "In an intermetallic compound, boride, carbide or silicide of a transition metal, the gap in r²SCAN can be too wide as well as too narrow."], "caution": "Some of these results are doubtful; see the notes after them.", "values": {"refractive_index_at_long_wavelengths": 4.34, "electronic_permittivity": 18.9, "refractive_index_at_589_nm": 5.88, "refractive_index_at_589_nm_by_polarisation": {"nearly perpendicular to the ab plane": 5.75, "at 7° from a": 5.92, "along b": 5.97}, "birefringence_at_long_wavelengths": 0.023, "birefringence_at_589_nm": 0.216, "abbe_number": null, "onset_of_direct_absorption_at_1_per_μm_eV": 2.04, "onset_above_band_gap_eV": 0.49, "onset_of_direct_absorption_at_10_per_μm_eV": 2.27, "direct_absorption_at_589_nm_per_μm": 1.9, "efficiency_of_an_ideal_solar_cell_0.5_μm_thick_by_direct_absorption_percent": 17.1}, "structure": {"cell": {"a": 7.879, "b": 3.943, "c": 11.818, "beta": 109.47}, "sites": [["Ta", "1a", 0, 0, 0], ["Ta", "1a", 0.25, 0, 0.4966], ["Ta", "1a", 0.5024, 0, 0.0004], ["Ta", "1b", 0.1234, 0.5, 0.7463], ["V", "1a", 0.7497, 0, 0.4985], ["V", "1b", 0.3766, 0.5, 0.2505], ["V", "1b", 0.6266, 0.5, 0.7484], ["V", "1b", 0.876, 0.5, 0.2501], ["Co", "1a", 0.0541, 0, 0.6186], ["Co", "1a", 0.3166, 0, 0.1291], ["Co", "1a", 0.5678, 0, 0.6241], ["Co", "1a", 0.8154, 0, 0.1305], ["Co", "1b", 0.1867, 0.5, 0.3686], ["Co", "1b", 0.4425, 0.5, 0.871], ["Co", "1b", 0.6867, 0.5, 0.3743], ["Co", "1b", 0.9311, 0.5, 0.8718], ["Ge", "1a", 0.1259, 0, 0.2487], ["Ge", "1a", 0.3794, 0, 0.7466], ["Ge", "1a", 0.6275, 0, 0.2538], ["Ge", "1a", 0.8703, 0, 0.7466], ["Ge", "1b", 0.252, 0.5, 0.0014], ["Ge", "1b", 0.5051, 0.5, 0.4989], ["Ge", "1b", 0.7518, 0.5, 0.002], ["Ge", "1b", 0.9935, 0.5, 0.4936]], "relaxed_in": "r²SCAN", "starting_structure": "a calculated one from the Open Quantum Materials Database"}, "ground_state": {"method": "r²SCAN", "program": "dft", "energy_above_hull_meV_per_atom": 13, "magnetic_order": "none"}, "notes_on_the_results": {"notes": ["Every transition is moved up by 0.57 eV, which makes the least direct gap 1.70 eV, as in HSE06. The band gap in HSE06 is 1.55 eV, and without phonons nothing is absorbed between the two.", "The transition across r²SCAN's least direct gap, at the zone-boundary point k = (0, 0.5, 0.5), is weak: its Kane energy 2|p|²/m is 0.04 eV, as a mean over polarisations. That is summed over the 2 transitions within about 0.03 eV of the lowest. The first transition at that point whose mean Kane energy is 1 eV or more lies 0.60 eV higher.", "Direct absorption that is under 1 per μm, but can still matter in a thick piece, begins at the least direct gap of 1.70 eV.", "Some polarisation reaches 1 per μm at 2.01 eV, and at 2.09 eV all of them do, a spread of 0.09 eV. The first polarisation lies at 5° from a and the last nearly perpendicular to the ab plane, 88° apart.", "Up to 9 eV, the mean ε₂, smoothed by 0.1 eV, has a peak of 39 at 2.7 eV.", "Light of 589 nm lies above the direct gap, so the index there is the real part of a complex one, which we haven't tested and which can change fast with the wavelength. The mean index rises by 1.6395 from 656 to 486 nm, for an Abbe number of 3.0, which doesn't count, since the crystal absorbs at or near those wavelengths.", "Sunlight (AM1.5G) offers 27.2 mA/cm² above the band gap of 1.55 eV, of which a film 500 nm thick on a mirror, with no reflection at its front, absorbs 15.0 by direct transitions. With only the radiative loss of a perfect absorber with that gap, a film's efficiency would be 17.1%."]}, "run_times": {"this_property": ["HSE06 single point with band energies (24 atoms, 48 k-points, bands at 5 k-points): 2.8 min on 16 vCPUs (Intel Xeon).", "r²SCAN single point with independent-particle optics (24 atoms, 48 k-points, 24-point k-mesh for the optics, 330 bands, k·p interpolation between the k-points): 13 min on 4 vCPUs (Intel Xeon).", "r²SCAN single point with independent-particle optics (24 atoms, 48 k-points, 1 k-point for the optics, 112 empty bands): 4.3 min on 4 vCPUs (Intel Xeon).", "Together these used 1.9 vCPU-hours."]}}